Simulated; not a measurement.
{"formula": "Tl2Mg2US6", "space_group": "C2/m", "property": "spin–orbit splittings at the band edges", "method": {"name": "r²SCAN with spin–orbit coupling", "program": "dft", "known_error": "In our tests on 11 semiconductors with no atom heavier than tellurium, r²SCAN's split-off energies were typically 5% under the measured ones (in Carrier and Wei, arXiv:cond-mat/0403409), while its gaps are usually too narrow, and its spin splittings have had only one test against measurement (Sakano et al., arXiv:1205.3005)."}, "notes": ["The bands, and so the gap, were made self-consistent with spin–orbit coupling, with no atom moved.", "The crystal has an inversion, which with time reversal keeps every level twofold, so no band's spins are split.", "Coordinates of k are in the reciprocal axes of the conventional cell.", "The remaining notes are on the crystal's structure and ground state.", "Without spin–orbit coupling, a narrow gap in r²SCAN+rVV10 of a compound of Sb, Te, Hg or Tl can be too wide as well as too narrow.", "With spin–orbit coupling a gap in r²SCAN+rVV10 is usually too narrow, so it needn't be nearer the real one than the gap without."], "values": {"r²SCAN_gap_without_the_coupling_eV": 1.11, "r²SCAN_gap_with_the_coupling_eV": 0.95, "valence_top_at": "near k = (0, 0.88, 0.5)", "conduction_bottom_at": "zone-boundary point k = (0, 0, 0.5)", "valence_spin_splitting_meV": 0, "valence_spin_splitting_coefficient_α_eV_Å": 0, "conduction_spin_splitting_meV": 0, "conduction_spin_splitting_coefficient_α_eV_Å": 0}, "structure": {"cell": {"a": 6.452, "b": 11.254, "c": 7.817, "beta": 106.53}, "sites": [["Tl", "4g", 0, 0.1682, 0], ["Mg", "4h", 0, 0.3314, 0.5], ["U", "2c", 0, 0, 0.5], ["S", "4i", 0.2608, 0, 0.3068], ["S", "8j", 0.229, 0.1625, 0.6924]], "relaxed_in": "r²SCAN+rVV10", "starting_structure": "a calculated one from the Alexandria database"}, "ground_state": {"method": "r²SCAN+rVV10", "program": "dft", "energy_above_hull_meV_per_atom": 46, "magnetic_order": "none"}, "notes_on_the_results": {"notes": ["Without the coupling, neither edge is a threefold level that lies clear of the other bands, so no split-off energy is given."]}, "run_times": {"this_property": ["r²SCAN single point, 2 runs (11 atoms): 12 s (40 k-points) and 23 s (180 k-points) on 4 vCPUs (Intel Xeon).", "r²SCAN single point with band energies, 2 runs (11 atoms, 40 k-points): 4 s (bands at 65 k-points) and 5 s (bands at 110 k-points) on 16 vCPUs (AMD EPYC).", "r²SCAN single point with band energies (11 atoms, 40 k-points, bands at 53 k-points): 24 s on 4 vCPUs (Intel Xeon).", "r²SCAN+SOC single point with band energies (11 atoms, 40 k-points, with a search for the band edges over many further k-points): 17 s on 16 vCPUs (Intel Xeon).", "Together these used 11 vCPU-minutes."]}}